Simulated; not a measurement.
{"formula": "Zr4AuN2", "space_group": "Cmcm", "property": "Bader charges", "method": {"name": "r²SCAN, with Bader's analysis of the density", "program": "our DFT code", "known_error": "In our tests on over 100 crystals, our DFT code's and VASP's mean charges of an element differed by 0.01 e in the median, and by about 0.3 e at most, in perchlorates, where our DFT code's match a calculation with all the electrons."}, "notes": ["Sites are numbered by element in the order of the structure's list, and are given only where an element's atoms differ by 0.05 e or more.", "A Bader charge is not an oxidation state: in a salt it's usually smaller, and in an alloy it also counts how the atoms share the space.", "Our own script averages the atoms' charges, and gives any maximum of the density on a bond between two like atoms of a non-metal or metalloid to those atoms.", "Electrons between the atoms, as in an electride, count as an atom's unless the density has a maximum there.", "The values leave out spin–orbit coupling."], "values": {"mean_charges_e": {"Zr": 1.53, "Au": -2.17, "N": -1.98}, "charges_of_unlike_sites_e": {"Zr1": 1.74, "Zr2": 1.2, "Zr3": 1.59}, "mean_basin_volumes_Å3": {"Zr": 14.5, "Au": 28.0, "N": 13.3}}, "structure": {"cell": {"a": 3.357, "b": 11.281, "c": 11.863}, "sites": [["Zr", "4a", 0, 0, 0], ["Zr", "4c", 0, 0.4192, 0.25], ["Zr", "8f", 0, 0.2596, 0.6033], ["Au", "4c", 0, 0.115, 0.25], ["N", "8f", 0, 0.3678, 0.0613]], "relaxed_in": "r²SCAN", "starting_structure": "a calculated one from the Alexandria database"}, "ground_state": {"method": "r²SCAN", "program": "our DFT code", "energy_above_hull_meV_per_atom": 31, "magnetic_order": "none"}, "run_times": {"this_property": ["Our DFT code, r²SCAN single point with Bader charges (14 atoms, 450 k-points): 14 s on 16 vCPUs (AMD EPYC)."]}}